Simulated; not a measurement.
{"formula": "GeS", "space_group": "Pmma", "property": "Bader charges", "method": {"name": "r²SCAN+rVV10, with Bader's analysis of the density", "program": "our DFT code", "known_error": "In our tests on over 100 crystals, our DFT code's and VASP's mean charges of an element differed by 0.01 e in the median, and by about 0.3 e at most, in perchlorates, where our DFT code's match a calculation with all the electrons."}, "notes": ["A Bader charge is not an oxidation state: in a salt it's usually smaller, and in an alloy it also counts how the atoms share the space.", "Our own script averages the atoms' charges, and gives any maximum of the density on a bond between two like atoms of a non-metal or metalloid to those atoms.", "Electrons between the atoms, as in an electride, count as an atom's unless the density has a maximum there."], "caution": "The crystal's structure or ground state is in some doubt; see the notes after the results.", "structure": {"cell": {"a": 4.137, "b": 3.41, "c": 7.447}, "sites": [["Ge", "2e", 0.25, 0, 0.0912], ["S", "2f", 0.25, 0.5, 0.2855]], "relaxed_in": "r²SCAN+rVV10", "starting_structure": "a calculated one from the Alexandria database"}, "values": {"mean_charges_e": {"Ge": 0.73, "S": -0.73}, "mean_basin_volumes_Å3": {"Ge": 17.9, "S": 33.4}}, "ground_state": {"method": "r²SCAN+rVV10", "program": "our DFT code", "energy_above_hull_meV_per_atom": 50, "magnetic_order": "none"}, "notes_on_the_results": {"notes": ["The basins leave out 2% of the cell, where the density is under 0.001 electrons per bohr³.", "The remaining notes are on the crystal's structure and ground state.", "Another structure of this formula, a measured one (COD 2107064) in space group Pnma, lies 30 meV per atom below the crystal.", "The ground state's bands, in r²SCAN+rVV10, touch or overlap only slightly, and that functional can close a real gap."]}, "run_times": {"this_property": ["Our DFT code, r²SCAN+rVV10 single point with Bader charges (4 atoms, 360 k-points): 9 s on 4 vCPUs (AMD EPYC)."]}}